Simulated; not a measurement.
{"formula": "Rb2Rh2US6", "space_group": "C2/m", "property": "magnetic ground state among collinear orders", "method": {"name": "r²SCAN", "program": "dft", "known_error": "On compounds of Ce, Yb and the actinides in our tests, it told rightly whether a magnet has a net moment or is an antiferromagnet in 29 of 41, and gave moments to 30 of 43 that have no magnetic order. Its competing phases and elements may have used any of our builds. Put on one zero, their energies agreed within 0.13 meV per atom in nine of ten, but about one magnetic run in fifty ended in another state."}, "notes": ["The moments are spins alone, and a site's is that within a sphere whose radius is about 0.4 of its atom's shortest bond.", "The values with spin–orbit coupling rest on a further run, with no atom moved and the spins started along c. All the others leave it out. A small change in an actinide's spin doesn't show that the coupling matters little.", "A partly filled 5f shell has several states in r²SCAN, and a calculation can end in one that is up to 0.1 eV per atom above the lowest, with another gap and another ranking of the magnetic orders.", "The moments on uranium are the spins alone, without the orbital moment, which opposes the spin and is usually as large or larger. The real moments on uranium, and their order, may be quite different, or they may vanish.", "r²SCAN puts the filled 5f levels of uranium too high and the empty ones too low, so the real gap may be much wider than r²SCAN's.", "The ground state's two gaps alone don't show whether spin–orbit coupling has inverted the bands."], "caution": "Some of these results are doubtful; see the notes after them.", "values": {"magnetic_order": "antiferromagnetic", "kind_of_order_is_decided_in_this_method": true, "net_moment_μB_per_formula_unit": 0.0, "site_moments_μB": {"U": [1.73, -1.73]}, "with_spin_orbit": {"sizes_of_spin_moments_μB": {"U": 1.58}}, "without_it_on_the_same_k_points": {"sizes_of_spin_moments_μB": {"U": 1.73}}, "list_of_orders": [{"order": "spins opposed in all of the U–U pairs at 6.16 Å, half at 6.30 Å and none at 8.13 Å", "energy_meV_per_magnetic_atom": -9.1}, {"order": "the ground state's order (spins opposed in all of the U–U pairs at 6.16 Å, half at 6.30 Å and all at 8.13 Å)", "energy_meV_per_magnetic_atom": -9.1}, {"order": "spins opposed in none of the U–U pairs at 6.16 Å, all at 6.30 Å and all at 8.13 Å", "energy_meV_per_magnetic_atom": -1.4}, {"order": "spins opposed in none of the U–U pairs at 6.16 Å, all at 6.30 Å and none at 8.13 Å", "energy_meV_per_magnetic_atom": -1.4}, {"order": "parallel spins", "energy_meV_per_magnetic_atom": 0}]}, "structure": {"cell": {"a": 6.161, "b": 10.976, "c": 8.132, "beta": 103.75}, "sites": [["Rb", "4g", 0, 0.1594, 0], ["Rh", "4h", 0, 0.3344, 0.5], ["U", "2c", 0, 0, 0.5], ["S", "4i", 0.315, 0, 0.3218], ["S", "8j", 0.235, 0.1835, 0.6747]], "relaxed_in": "r²SCAN", "starting_structure": "a calculated one from the Alexandria database"}, "ground_state": {"method": "r²SCAN", "program": "dft", "energy_above_hull_meV_per_atom": 13}, "notes_on_the_results": {"notes": ["By their coarse meshes of k-points, the list's energies can be several meV off.", "Spins are opposed in all of the U–U pairs at 6.16 Å and in half at 6.29 Å. The spins form alternating (1 1 −1) layers, 4.9 Å apart. With its spins parallel, the net moment is 2.00 μB per formula unit, which counts the spin outside the spheres too.", "This is the lowest state found from seven collinear starts. The list's distances and energies, per U, are from rougher runs with fewer k-points, on the structure relaxed from parallel spins. With the two compared states relaxed and with the full k-points, this state lies 9.6 meV per U below parallel spins. The list leaves out further states, from +0.1 up. In the list, the state at 0 is a metal."]}}